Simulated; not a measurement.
{"formula": "Mg2Cu", "space_group": "Fddd", "property": "relaxed structure and ground state", "method": {"name": "B3LYP", "program": "dft", "in_general": "The crystal is relaxed with density functional theory in a plane-wave PAW code, using B3LYP, a hybrid functional that was fitted to molecules, with a fifth of exact exchange, with spin. DFT starts from a learned potential's guess (PET-MAD or PET-OMat) where that lies near the starting structure, and from the starting structure too where the guess goes far. A few collinear magnetic orders are tried wherever a moment survives, and the relaxation keeps the starting symmetry unless such an order lowers it. All this is at 0 K, for perfectly ordered crystals, without zero-point energy, spin–orbit coupling, a Hubbard U or long-range dispersion forces. Here r²SCAN relaxes each crystal first and searches its magnetic orders. B3LYP then relaxes it again on a coarser k-mesh, and its energy is corrected to the usual mesh by the change that r²SCAN shows between the two. In HSE06, where we tested it, that leaves an error of about 2 meV per atom in an insulator, and up to 20 in a metal. Where both functionals give a crystal no moments and a gap of over 0.15 eV, and r²SCAN shows that the coarser mesh displaces its structure, that is corrected in the same way."}, "notes": ["B3LYP began from r²SCAN's result, and ran on a coarser k-mesh. Its energy is corrected to the usual mesh by the change that r²SCAN shows between the two, which in a metal leaves it uncertain by 5 to 20 meV per atom."], "values": {"volume_Å3_per_atom": 18.47, "density_g_per_cm3": 3.36, "formation_energy_eV_per_atom": -0.177, "band_gap_eV": 0.0, "magnetic_order": "none"}, "structure": {"origin_choice": 2, "cell": {"a": 5.299, "b": 9.135, "c": 18.313}, "sites": [["Mg", "16f", 0.125, 0.2899, 0.125], ["Mg", "16g", 0.125, 0.125, 0.5395], ["Cu", "16g", 0.125, 0.125, 0.2519]], "relaxed_in": "B3LYP", "starting_structure": "a measured one from the Crystallography Open Database", "before_relaxation": {"space_group": "Fddd", "origin_choice": 2, "cell": {"a": 5.284, "b": 9.07, "c": 18.25}, "sites": [["Mg", "16f", 0.125, 0.286, 0.125], ["Mg", "16g", 0.125, 0.125, 0.536], ["Cu", "16g", 0.125, 0.125, 0.253]]}}, "measured": ["Measured at an unlisted temperature: a = 5.284 Å, b = 9.070 Å and c = 18.250 Å (Zeitschrift für Metallkunde 42, 321, 1951; COD 1525235). The relaxed volume is 1.4% larger. In the measured cell, the relaxed fractional coordinates put every atom within 0.07 Å of its measured place."], "notes_on_the_results": {"notes": ["Relaxed Mg₂Cu: space group Fddd, 12 atoms in the primitive cell, 18.47 Å³ per atom, 3.36 g/cm³", "Neighbours: Mg1 has 4 Cu (2 at 2.73 and 2 at 2.77 Å) and 11 Mg at 3.01 to 3.44 Å. Mg2 has 4 Cu (2 at 2.73 and 2 at 2.76 Å) and 11 Mg at 3.01 to 3.44 Å. Cu has 2 Cu at 2.64 Å and 8 Mg (4 at 2.73, 2 at 2.76 and 2 at 2.77 Å).", "Formation energy: −0.177 eV per atom, from hcp Mg (space group P6_3/mmc) and fcc Cu (space group Fm-3m).", "Magnetism: no moments. No lower state with moments came from a search in r²SCAN.", "r²SCAN had relaxed the crystal to 17.74 Å³ per atom.", "Band gap (B3LYP): none, so it is a metal."]}, "run_times": {"this_calculation": ["r²SCAN single point, 6 runs (12 atoms): from 13 s (189 k-points, light settings) to 47 s (384 k-points) on 4 vCPUs, summing to 2.7 min.", "r²SCAN single point (12 atoms, 448 k-points): 12 s on 16 vCPUs (Intel Xeon).", "r²SCAN relaxation, 2 runs (12 atoms, 4 steps): 7 s (192 k-points) and 21 s (448 k-points) on 16 vCPUs.", "B3LYP relaxation (12 atoms, 75 k-points, 4 steps): 5.6 min on 16 vCPUs (AMD EPYC).", "Together these used 1.9 vCPU-hours."]}}